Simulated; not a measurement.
{"formula": "BN", "space_group": "P6_3/mmc", "property": "point defect", "of": {"defect": "Pd on B's site"}, "method": {"name": "HSE06 supercell at one k-point, with the atoms relaxed from where r²SCAN+rVV10 left them after a search in PBEsol, and corrected for its size", "program": "VASP 6.6.1, with our DFT code for the band gap and the permittivities, and pydefect 0.10.1 for the correction", "known_error": "Twelve levels of V to Ni in five semiconductors, none an oxide or halide, lay 0.2 eV too near the valence band on average and up to 0.75; those tests had no relaxation in the hybrid and no 4d or 5d guest. This method failed a later check on impurities of many sorts, though it would have passed without the cases in Ge. It missed 11 of 52 measured levels, and we allowed at most a fifth. With each missed one put at a band edge, it was off by 17% of the gap on average, and a guess of mid-gap by 24%. That leaves out 54 more, which it hadn't settled or hadn't been run for. Of the 33 in hosts other than Ge it missed 2, and was off by 9%, against that guess's 24%."}, "notes": ["Charges from +3 to −3 were calculated, in a supercell of 96 atoms whose images lie 9.9 Å apart. There, at one mean-value k-point, away from Γ, VASP relaxed 22 defect structures with PBEsol, and then, with r²SCAN+rVV10, the best at each charge that the defect held. A relaxation stops, often at its first step in the second functional, once it is predicted to gain under 4 meV more in the first or 8 meV in the second, and that gain is counted. One that runs out of steps may have up to 50 meV left. The size correction (after Kumagai and Oba) uses a static permittivity of 3.2 to 6.3 by axis.", "Each charge's spin was chosen at a k-point that splits degenerate levels, and in PBEsol unless another came close there, so a higher one may be the true one. Only the nearest neighbours are listed, so longer bonds may be left out.", "The remaining notes are on the crystal's structure and ground state.", "The gap in r²SCAN+rVV10 is typically 20 to 30% too narrow, by our tests."], "caution": "Some of these results are doubtful; see the notes after them.", "structure": {"cell": {"a": 2.501, "c": 6.526}, "sites": [["B", "2c", "1/3", "2/3", 0.25], ["N", "2d", "1/3", "2/3", 0.75]], "relaxed_in": "r²SCAN+rVV10", "starting_structure": "a measured one from the Crystallography Open Database"}, "values": {"stable_charges": null, "transition_levels": null}, "ground_state": {"method": "r²SCAN+rVV10", "program": "our DFT code", "energy_above_hull_meV_per_atom": 0, "magnetic_order": "none"}, "notes_on_the_results": {"notes": ["The defect's levels aren't settled, since at a charge of +3, +2 and +1 the whole cell rearranged. Started from the same rearrangement, the perfect supercell gains nothing that matters in PBEsol, so the rearrangement is the defect's own, and reaches too far for this cell. The study goes on without counting those runs of the defect, so none of the numbers below is settled. That leaves no calculated state at a charge of +2, though one there may be stable. It may lie far lower, so any formation energy below may be far too high, and any charge beyond those that were calculated is a guess.", "VASP then relaxed the perfect cell and nine of the defect's structures in HSE06, on the same lattice but without dispersion forces. The perfect cell's atoms hardly moved. The valence-band top is the perfect cell's highest level, moved by r²SCAN's step from its k-point to the true top, and the gap of 5.5 eV is HSE06's by our DFT code.", "As the Fermi level rises through the gap, the defect's charge goes from +1 to 0, then −1, then −2. (+1/0) lies 1.34 eV above the valence-band top and 4.18 eV below the conduction-band bottom. (0/−1) lies 2.92 eV above the valence-band top and 2.60 eV below the conduction-band bottom. (−1/−2) lies 4.52 eV above the valence-band top and 1.00 eV below the conduction-band bottom.", "Counting from the valence-band top, the study from r²SCAN+rVV10's energies, in the same gap, has (+1/0) at 1.43 eV; (0/−1) at 2.98 eV; (−1/−2) at 4.52 eV.", "At a charge of −1, with two unpaired electrons and 54% of the atoms' spin on one Pd, it has 4 N at 2.02 to 2.28 Å and 1 B at 2.42 Å, where B had 3 N at 1.44 Å, and lies 1.3 Å off the site. At a charge of −2, with one unpaired electron and 59% of the atoms' spin on one Pd, it has 4 N at 2.09 to 2.19 Å and 2 B at 2.33 to 2.37 Å, where B had 3 N at 1.44 Å, and lies 1.3 Å off the site. At a charge of 0, with one unpaired electron and 87% of the atoms' spin on one Pd and two N, it has 4 N at 1.89 to 2.27 Å, where B had 3 N at 1.44 Å, and lies 1.3 Å off the site. At a charge of +1, it has 4 N at 1.91 to 2.29 Å, where B had 3 N at 1.44 Å, and lies 1.2 Å off the site.", "In HSE06 some of the charge is in a band at a charge of +3, so that state is left out.", "The defect's own relaxation in HSE06 gained 0.11 eV at +1, 0.05 eV at 0, 0.04 eV at −1, 0.03 eV at −2 and 0.07 eV at −3.", "At a charge of −1 the defect can capture a hole from the valence-band top, which frees 2.92 eV. Its luminescence isn't settled, since its levels aren't, so these numbers are only for information. The atoms then move, by 4.3 amu^½ Å in mass-weighted distance, and give 0.50 eV to phonons, so the emission peaks at 2.42 eV. Of that relaxation, 0.13 eV is the correction for the cell's size, mostly for the ions' polarisation beyond it. The motion and its forces are only those within the cell. By the forces that set off that motion, the phonons' mean energy is 101 meV, and so the Huang–Rhys factor is 4.9. That makes the band 0.53 eV wide at half its height in the cold, and 0.54 eV at 300 K. The two states' parabolas cross 2.9 eV up, which is the classical barrier to capture without light. Any error in HSE06's gap passes into these energies.", "At a charge of +3, +2 and +1 at least one starting structure didn't settle, or rearranged the whole cell, and is left out. Where Pd has a partly filled d or f shell, its levels are less sure, since its starting structures and spins come from semilocal functionals, and a hybrid too can misplace such a shell.", "These further numbers aren't settled. States at a charge of +2 and +1 aren't counted, since the whole cell rearranged before the hybrid's own relaxation. A state at a charge of +3 isn't counted, since the whole cell rearranged before the hybrid's own relaxation, and some of the charge is in a band. If they are counted, then by HSE06's own states, at +3, +2, +1, 0, −1, −2 and −3, (+1/0) lies 1.66 eV above the valence-band top, the uncounted state at a charge of +3 misses being stable by 2.12 eV and the uncounted state at a charge of +2 misses being stable by 0.71 eV. The energy of so spread a hole depends on the cell. At its one k-point, the perfect crystal's highest filled level lies 0.04 eV below the valence-band top, and the hole gains up to 0.15 eV by exchange with itself.", "No functional gave this defect settled charges or levels, so there are none to compare. The defect wasn't calculated in DD-RSH-CAM.", "Across a series of dopants on B's site in this crystal, r²SCAN+rVV10, HSE06 and DD-RSH-CAM mostly agree on the trend of the levels that all three give as values. Among 12 dopants, 66 pairs of those levels have the same charges and lie at least 5% of the gap apart in some functional, and all three put 54 of these pairs in the same order. That leaves out any level that one of them doesn't settle, on which they may agree less. On whether a dopant can turn positive, negative, both or neither anywhere in the gap, they agree for 9 of the 9 whose stable charges all three give."]}, "run_times": {"this_property": ["Our DFT code, r²SCAN single point, 2 runs (4 atoms): 3 s (324 k-points) and 7 s (1,350 k-points) on 4 vCPUs.", "Our DFT code, r²SCAN single point with band energies, 4 runs (4 atoms): from 2 s (720 k-points, bands at 4 k-points) to 4 s (324 k-points, bands at 140 k-points) on 4 vCPUs, summing to 12 s.", "Our DFT code, HSE06 single point with band energies (4 atoms, 192 k-points, bands at 6 k-points): 12 s on 16 vCPUs (AMD EPYC).", "Our DFT code, r²SCAN DFPT Γ-point phonons, permittivity and Born charges with their ground state (4 atoms, 324 k-points, further k-points of its own for the field's response): 8 s on 4 vCPUs (Intel Xeon 6975P-C).", "pydefect, finite-size charge corrections, 36 runs: 2 to 3 s each on 4 vCPUs (AMD EPYC), summing to 86 s.", "Its runs, timed or not, include those on the perfect crystal, and the semilocal search for the defect's structures."]}}